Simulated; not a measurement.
{"formula": "Ga4SnBi", "space_group": "F-43m", "property": "relaxed structure and formation energy", "method": {"name": "r²SCAN", "program": "dft", "known_error": "On alloys and other crystals with few anions or none in our tests, it missed measured formation enthalpies by 0.05 eV per atom and volumes by 1.5% on average. Its competing phases and elements may have used any of our builds. Put on one zero, their energies agreed within 0.13 meV per atom in nine of ten, but about one magnetic run in fifty ended in another state."}, "notes": ["A learned potential took the relaxation's first steps, and DFT finished it. No distortion of lower symmetry was looked for, except any that an order of spins or orbitals brings, so the crystal may be unstable against one.", "The values with spin–orbit coupling rest on a further run, with no atom moved. All the others leave it out.", "The hull is built from a list of measured and predicted phases of these elements, in the same method. Most of those were relaxed by a learned potential and then loosely by DFT, which in a few left the potential's cell as it was.", "Without spin–orbit coupling, which lowers free atoms of Tl, Pb, Bi and Po, the cohesive energy is too high.", "The states at the Fermi level are averaged over about 0.1 eV.", "Our list of phases has no other structure of this formula, so none was compared.", "r²SCAN puts grey tin, the reference for Sn, about 0.1 eV per atom too far below white tin, the metal (against the real difference in Mehl et al., arXiv:2010.07168). So a metal's formation energy can be about 0.1 eV too high for each Sn atom, as our fit to measured intermetallics also finds, with a wide scatter. That changes its energy above the hull only where elemental Sn is a competing phase."], "structure": {"cell": {"a": 8.082}, "sites": [["Ga", "16e", 0.6254, 0.6254, 0.6254], ["Sn", "4a", 0, 0, 0], ["Bi", "4c", 0.25, 0.25, 0.25]], "relaxed_in": "r²SCAN", "before_relaxation": {"source": "a calculated one from the Alexandria database", "space_group": "F-43m", "cell": {"a": 8.167}, "sites": [["Ga", "16e", 0.6253, 0.6253, 0.6253], ["Sn", "4a", 0, 0, 0], ["Bi", "4c", 0.25, 0.25, 0.25]]}}, "values": {"formation_energy_eV_per_atom": 0.241, "energy_above_hull_meV_per_atom": 250, "cohesive_energy_eV_per_atom": 2.58, "band_gap_eV": 0.0, "states_at_fermi_level_per_eV_per_atom": 0.45, "unenhanced_sommerfeld_coefficient_mJ_per_K2_per_mol_of_atoms": 1.05, "density_g_per_cm3": 7.63, "volume_Å3_per_atom": 22.0, "magnetic_order": "none", "formation_energy_with_spin_orbit_eV_per_atom": 0.246, "band_gap_with_spin_orbit_eV": 0.0, "states_at_fermi_level_with_spin_orbit_per_eV_per_atom": 0.46, "dimensions_of_bonding": 3, "is_polar": false, "nearest_neighbours_Å": {"Ga–Ga": 2.85, "Ga–Bi": 3.35, "Ga–Sn": 3.35}, "neighbours": {"Ga": "6 Ga (3 at 2.85 and 3 at 2.87 Å), 3 Sn at 3.35 Å and 3 Bi at 3.35 Å [icosahedron]", "Sn": "12 Ga at 3.35 Å and 4 Bi at 3.50 Å", "Bi": "12 Ga at 3.35 Å and 4 Sn at 3.50 Å"}, "lowest_mixture_of_other_formulas": [{"formula": "Ga", "share_of_atoms": 0.5}, {"formula": "GaBi", "space_group": "F-43m", "share_of_atoms": 0.333, "formation_energy_eV_per_atom": -0.025, "structure_is_from": "the Materials Project"}, {"formula": "Sn", "share_of_atoms": 0.167}], "energy_above_that_mixture_meV_per_atom": 250}, "notes_on_the_results": {"notes": ["The formation energy is relative to α-Ga, grey Sn and rhombohedral Bi.", "No lower state came from starting with parallel or opposed spins."]}, "run_times": {"relaxation_and_ground_state": ["The learned potential PET-MAD, first guess at the structure, which DFT may not use (6 atoms): 11 s on 4 vCPUs (AMD EPYC).", "r²SCAN single point, 6 runs: from 6 s (6 atoms, 6×6×6 k-mesh, light settings) to 13 s (12 atoms, 108 k-points, spin-polarised, light settings) on 4 vCPUs (AMD EPYC), summing to 59 s.", "r²SCAN relaxation, 2 runs (6 atoms): 12 s (7×7×7 k-mesh, 5 steps) and 16 s (9×9×9 k-mesh, 4 steps) on 4 vCPUs (AMD EPYC).", "r²SCAN single point with band energies (6 atoms, 7×7×7 k-mesh, bands at 72 k-points): 13 s on 4 vCPUs (AMD EPYC).", "r²SCAN single point with density of states (6 atoms, 5×5×5 k-mesh, 10×10×10 k-mesh for the density of states): 14 s on 4 vCPUs (AMD EPYC).", "r²SCAN+SOC single point with density of states (6 atoms, 5×5×5 k-mesh, 10×10×10 k-mesh for the density of states): 10 s on 16 vCPUs (AMD EPYC).", "Together these used 11 vCPU-minutes."]}}